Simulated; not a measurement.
{"formula": "BaAgSn2", "space_group": "Cmcm", "property": "electric field gradients and quadrupole couplings", "method": {"name": "r²SCAN", "program": "dft", "known_error": "In our tests on 74 crystals, 83 quadrupole couplings of various elements lay typically 10% from the measured ones, and within 25% four times in five, though small ones can be far off."}, "notes": ["The gradients are for atoms at rest. Vzz is the tensor's principal value of largest size. A coupling is the size of eQVzz/h, for the isotope's tabulated quadrupole moment Q (Stone, IAEA, INDC(NDS)-0833, 2021). A site's number counts its element's sites in the structure's order.", "Spin–orbit coupling is left out, which can move the gradients at and beside Sn. In our tests it moved some heavy elements' by next to nothing, and Bi's in Bi₂Se₃ by over half."], "caution": "Some of these results are doubtful; see the notes after them.", "structure": {"cell": {"a": 4.931, "b": 20.553, "c": 4.714}, "sites": [["Ba", "4c", 0, 0.1071, 0.25], ["Ag", "4c", 0, 0.3263, 0.25], ["Sn", "4c", 0, 0.4607, 0.25], ["Sn", "4c", 0, 0.7515, 0.25]], "relaxed_in": "r²SCAN", "starting_structure": "a guess, made by putting other elements into another crystal's structure, and relaxing or resizing it with learned potentials"}, "values": {"sites": {"Ba": {"Vzz_1e21_V_per_m2": -2.87, "asymmetry": 0.27, "Vzz_axis": "along c", "isotope": "137Ba", "quadrupole_coupling_size_MHz": 16.4, "highest_NQR_line_MHz": 8.3}, "Ag": {"Vzz_1e21_V_per_m2": -2.89, "asymmetry": 0.31}, "Sn1": {"Vzz_1e21_V_per_m2": 9.03, "asymmetry": 0.37}, "Sn2": {"Vzz_1e21_V_per_m2": -19.9, "asymmetry": 0.32}}}, "ground_state": {"method": "r²SCAN", "program": "dft", "energy_above_hull_meV_per_atom": 3, "magnetic_order": "none"}, "notes_on_the_results": {"notes": ["At Ag, Sn1 and Sn2, a coarser mesh of k-points may change the gradient by up to a quarter, or by 0.04 × 10²¹ V/m² where it is small."]}, "run_times": {"this_property": ["r²SCAN single point with electric field gradients, 2 runs (8 atoms): 12 s (800 k-points) and 28 s (1,728 k-points) on 16 vCPUs (AMD EPYC)."]}}